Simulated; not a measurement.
{"title": "Selective deposition: the packing of a layer of aniline on bare tetragonal W₂N(001), of the β-Mo₂N type", "series": [{"series": "Selective deposition: a layer of aniline on each surface", "what_changes": "the surface"}, {"series": "Selective deposition: a layer of each inhibitor on bare tetragonal W₂N(001), of the β-Mo₂N type", "what_changes": "the inhibitor"}], "layer": "a layer of C₆H₆N from aniline, held by N–W and C–W bonds", "equation": "aniline → C₆H₆N* + ½ H₂", "notation": "A star marks what is bound to the surface.", "method": {"slab": "The slab was cut from the bulk crystal, with 4 atomic layers. The lowest 2 are held at the bulk's places. The best arrangements from annealing with the learned potential PET-MAD-S were at most 0.01 eV lower in DFT. For this record DFT relaxed all but the 48 held atoms of the slab's 96 (W₆₄N₃₂), in a periodic cell of 12.10 by 12.10 Å at 90° (1.46 nm²) that is 25 Å high.", "dft": "Plane-wave PAW DFT, with a cutoff of 510 eV (around which the plane waves fade out), a 2×2 mesh of k-points shifted from Γ by 0.5 and 0.5 of a step, Gaussian smearing of 0.2 eV and a dipole correction. Each gas is one molecule in a box, at the same cutoff. Structures were converged on r²SCAN+rVV10's own forces, nearly always to 0.04 eV/Å, and to 0.1 unless a doubt says otherwise, by our optimiser, in which a learned potential only chooses the next point. Each energy is then a single point with a search for lower electronic states, magnetic ones included. The values in optB88-vdW, rev-vdW-DF2 and RPBE are such single points on r²SCAN+rVV10's structures, and not those methods' own minima or saddles. RPBE has no dispersion term, so can put a state that dispersion binds, as it does a large adsorbed molecule, far too high.", "form": "Its form is the product of a first reaction on the clean face: scission of its N–H bond on the face's metal atoms. Our rule on r²SCAN+rVV10's rates picked it as the likeliest to last, of the forms that were calculated. The hydrogen that it leaves on the face is taken to go as H₂, with no barrier calculated. The fragment may well go on to lose more, which this layer leaves out.", "search": "Molecules were added one at a time, from 501 starts in all, which the potential PET-MAD (PET-MAD-S 1.6, learned from r²SCAN without spin), with D3(BJ) added, relaxed and ranked. The molecules could change their sites, and evenly spaced starts were tried too. The best were also annealed from 450 K with a second learned potential. At each listed coverage DFT took a few steps from the best few of each search, and relaxed the lowest. A lower packing may exist."}, "known_errors": ["This method's transition states missed our check against measurements: r²SCAN+rVV10 put 18 of 19, mostly of small molecules on silicon and metals, lower against the gas than experiments do, and was off by 0.38 eV on average (76% of their mean size, or 3.7 decades in a rate at 250 °C), and rev-vdW-DF2 by 0.30 eV (59%). A second check judged r²SCAN+rVV10's mean errors by pass marks that we fixed beforehand. Its measurements are mostly of small molecules, and its desorptions mostly of weakly bound ones, near 200 K. The 55 free-energy barriers to desorption from metals were 22% off, mostly too high, which passes, but is no better than guessing one value for all (rev-vdW-DF2 was 30% off, mostly too low, and misses). Without Au and Ag r²SCAN+rVV10's error is 32%, which would miss. The 31 on bare oxides and graphite were 18% off, which passes (rev-vdW-DF2 was 29% off, and misses). The 20 prefactors of desorption were 1.5 decades off, mostly too high, which only just passes, but is no better than guessing one value for all. The 16 free-energy barriers to a first reaction on metals were 26% off, mostly too low, which misses (rev-vdW-DF2 was 26% off, mostly too low, and misses). The 14 free-energy barriers to a layer's decomposition on metals were 51% off, mostly too high, which misses, and is no better than guessing one value for all (rev-vdW-DF2 was 50% off, and misses). The worst was four times too high, in a perfect layer that left its fragments no free site, and 3 more layers gave no value. The 10 chances that a precursor reacts at a collision were 4.2 decades off, too high in 8, which misses, and is no better than guessing one value for all (rev-vdW-DF2 was 4.0 decades off, too high in 8, and misses). About half of those references are our estimates from the dose that saturates a face, whereas the calculation is for its best site. The 12 chances that H₂ or CH₄ reacts at a collision with a metal were 1.6 decades off, too high in 12, which passes (rev-vdW-DF2 was 1.0 decades off, too high in 10, and passes). The 43 full layers' densities were 27% off, which misses. On metals the outcome was right for 42 of 43 molecules that react on heating, and 18 of 27 that leave whole, which misses. Another 5 of its slowest cases hadn't ended. No rate was checked for a precursor of Mo, Ru or Hf, on a native oxide, or for any precursor on a layer.", "Of 30 random early layers that were searched again, twice as hard and from another seed, 28 (nine on conductors) were compared in r²SCAN+rVV10, as the other two had since been given another form. The full layer's count changed in 10 (36%), by one molecule in seven and by two in three, so its density is rough. At the same coverage the mean energy of adding moved by 0.05 eV on average (4% of its mean size), either way. The first molecule's moved by over 0.1 eV in five, and by 0.69 eV (32%) at most.", "This ordered crystal is a model of the cubic phase, whose N atoms are disordered.", "Every molecule takes one form, that of the first on the clean face, and counts only if it lies about as close to the face as that. Later reactions, such as further bonds to the face or cross-links, are left out, as are the barriers to adding each molecule. The cell holds a whole number of molecules, so the density comes in steps of 0.68 per nm². A real layer has disorder and gaps that so small a cell can't show.", "Energies are electronic ones, extrapolated to no smearing, with no zero-point, thermal or entropy terms and no spin–orbit coupling. They hold for this slab and coverage, and the slab's size wasn't varied for this case.", "These are calculated steps on ideal slabs, and no forecast of whether or where a film grows, even where the methods agree. A rule that we built on such steps called 22 of 50 published cases of selective deposition rightly (44%), where always saying “no selectivity” gets 25.", "The W₂N(001) slab isn't in its lowest form. The values here count from the slab as it was prepared, unless they say otherwise."], "doubts": ["Some of these results are doubtful; see the notes after them."], "coverages": {"about": "An energy of adding is the equation's, for each molecule that was added since the row before, and is negative where that is favourable. Heights are those of each molecule's top atom above the clean face's four highest heavy atoms. The hidden share and the widest opening (a circle's diameter) are of the molecules' van der Waals spheres, seen from straight above. The spacing is the mean distance to the nearest molecule's foot. Charges are Bader's, for each molecule's largest fragment. All but the energies are r²SCAN+rVV10's.", "in_order": [{"molecules": 0, "per_nm2": 0.0, "dipole_e_Å": 0.41, "cell's_moment_muB": 0.0, "work_function_eV": 3.88}, {"molecules": 1, "per_nm2": 0.7, "energy_of_adding_eV": {"rev-vdW-DF2": -2.48, "optB88-vdW": -2.43, "RPBE": -0.61}, "bonds_to_the_face": {"N–W": {"for_each_molecule": 2.0, "mean_Å": 2.24}, "C–W": {"for_each_molecule": 4.0, "mean_Å": 2.43}}, "heights_Å": [3.0], "spacing_Å": 12.1, "hidden_share": 0.26, "widest_opening_Å": 9.9, "charge_e": -1.07, "dipole_e_Å": 0.71, "cell's_moment_muB": 0.2, "work_function_eV": 3.53}, {"molecules": 2, "per_nm2": 1.4, "bonds_to_the_face": {"N–W": {"for_each_molecule": 1.0, "mean_Å": 2.09}, "C–W": {"for_each_molecule": 6.0, "mean_Å": 2.38}}, "heights_Å": [2.4, 2.4], "spacing_Å": 6.0, "hidden_share": 0.51, "widest_opening_Å": 5.8, "charge_e": -1.36, "dipole_e_Å": 0.64, "cell's_moment_muB": 0.3, "work_function_eV": 3.6}, {"molecules": 3, "per_nm2": 2.0, "bonds_to_the_face": {"N–W": {"for_each_molecule": 1.0, "mean_Å": 2.16}, "C–W": {"for_each_molecule": 5.7, "mean_Å": 2.36}}, "heights_Å": [2.4, 2.4, 3.2], "spacing_Å": 6.0, "hidden_share": 0.75, "widest_opening_Å": 4.9, "charge_e": -1.39, "dipole_e_Å": 0.49, "cell's_moment_muB": 0.0, "work_function_eV": 3.78}, {"molecules": 4, "per_nm2": 2.7, "is": "the full layer", "bonds_to_the_face": {"N–W": {"for_each_molecule": 1.2, "mean_Å": 2.16}, "C–W": {"for_each_molecule": 5.5, "mean_Å": 2.38}}, "heights_Å": [2.4, 2.4, 3.4, 4.0], "spacing_Å": 5.9, "hidden_share": 0.94, "widest_opening_Å": 1.5, "charge_e": -1.28, "dipole_e_Å": 0.73, "cell's_moment_muB": 0.0, "work_function_eV": 3.47}, {"molecules": 5, "per_nm2": 3.4, "is": "one more than the full layer", "bonds_to_the_face": {"N–W": {"for_each_molecule": 1.6, "mean_Å": 2.23}, "C–W": {"for_each_molecule": 3.6, "mean_Å": 2.37}}, "hydrogen_bonds": {"its N–H to the face's N": {"for_each_molecule": 0.2, "mean_Å": 2.3}}, "heights_Å": [2.5, 2.5, 3.7, 6.5, 6.6], "spacing_Å": 4.6, "hidden_share": 0.94, "widest_opening_Å": 1.4, "charge_e": -1.07, "dipole_e_Å": 0.94, "cell's_moment_muB": 0.1, "work_function_eV": 3.21}]}, "full_layer": {"criterion": "By our own criterion the layer is full once further molecules would each gain over 2.0 eV less than the first, on average. That is, roughly and within bounds of our own, how much more weakly a molecule could bind and still be taken up and stay at 200 °C.", "molecules": 4, "per_nm2": 2.7, "count_by_each_method_among_the_listed_coverages": {"r²SCAN+rVV10": 4, "rev-vdW-DF2": 4, "optB88-vdW": 4, "RPBE": 5}}, "values": [{"quantity": "the energy of adding the first molecule"}, {"quantity": "the mean energy of adding a molecule, up to the full layer", "eV": {"r²SCAN+rVV10": -2.99, "rev-vdW-DF2": -2.52, "optB88-vdW": -2.47, "RPBE": -0.44}, "agreement": "The slab's 3 methods with dispersion agree on the sign, and span 0.52 eV, or 17% of r²SCAN+rVV10's value. RPBE, without dispersion, has the same sign as r²SCAN+rVV10."}], "notes": ["On a 3×3 mesh of k-points, r²SCAN+rVV10 moves the first molecule's energy by -0.01 eV (0%).", "On a 3×3 mesh of k-points, r²SCAN+rVV10 moves the full layer's mean energy by -0.02 eV (1%).", "optB88-vdW's values are less sure, since the program warned of the cell with 5 molecules (density in vacuum).", "In optB88-vdW the atoms' moments differ much from r²SCAN+rVV10's in the clean slab, the cell with 1 molecule, the cell with 2 molecules, the cell with 3 molecules, the cell with 4 molecules, the cell with 5 molecules and the layer with a hole.", "rev-vdW-DF2's values are less sure, since the program warned of the cell with 5 molecules (density in vacuum).", "In rev-vdW-DF2 the atoms' moments differ much from r²SCAN+rVV10's in the clean slab, the cell with 1 molecule, the cell with 2 molecules, the cell with 3 molecules, the cell with 4 molecules, the cell with 5 molecules and the layer with a hole.", "RPBE's values are less sure, since the program warned of the cell with 5 molecules (density in vacuum).", "In RPBE the atoms' moments differ much from r²SCAN+rVV10's in the clean slab, the cell with 1 molecule, the cell with 2 molecules, the cell with 3 molecules, the cell with 4 molecules, the cell with 5 molecules and the layer with a hole."], "structure": {"about": "The full layer as r²SCAN+rVV10 relaxed it, in Å, without the hydrogens on carbon. The vacuum lies along +z.", "cell_in_the_plane": [[12.1, 0.0], [0.0, 12.1]], "molecules": ["N 9.94 5.44 14.14; C 9.41 4.20 14.28; C 7.98 3.92 14.14; C 7.63 2.48 14.21; C 8.63 1.47 14.17; C 10.09 1.78 14.08; C 10.41 3.20 14.22; H 9.23 6.17 14.13", "N 2.09 0.43 14.11; C 2.61 1.69 14.25; C 4.04 2.02 14.11; C 4.35 3.48 14.20; C 3.33 4.46 14.18; C 1.89 4.12 14.09; C 1.60 2.68 14.20; H 2.83 -0.27 14.05", "N 7.21 7.70 14.21; C 6.01 8.36 14.12; C 4.75 7.69 14.35; C 3.74 8.45 15.09; C 3.80 9.80 15.15; C 4.81 10.56 14.41; C 6.01 9.81 13.93; H 7.05 6.79 14.65", "N 0.94 9.15 13.56; C -0.46 9.27 13.91; C -0.94 10.54 14.42; C -2.06 10.58 15.26; C -2.73 9.44 15.65; C -2.22 8.20 15.27; C -1.13 8.07 14.40; H 1.56 9.18 14.38"], "atoms_of_the_face_that_they_are_bonded_to": "W 4.49 1.61 11.96; W 7.58 4.42 11.95; W 4.53 7.61 12.03; W 7.54 10.51 11.99; W 10.50 1.53 11.94; W 1.57 4.50 11.97; W 10.59 7.67 12.05; W 1.48 10.48 11.91; W 4.79 10.60 12.19; W 7.52 1.45 12.11; W 4.56 4.60 12.12; W 7.42 7.52 12.14; W 10.70 10.55 12.11; W 1.49 1.34 12.23; W 10.65 4.71 12.26; W 1.40 7.60 12.08"}, "notes_on_the_results": {"doubts": ["By r²SCAN+rVV10 at 250 °C a lone molecule is about 10^3 times likelier to begin with another reaction (scission of one of its C–H bonds on the face's metal atoms). So this form may be reached only by further steps, which weren't calculated."]}, "run_times": ["search for a layer's packing with the learned potential PET-MAD and D3(BJ), 8 runs (109 to 200 atoms): 399 to 1,094 s each on 32 vCPUs (AMD EPYC).", "r²SCAN+rVV10 relaxation, with the learned potential PET-MAD choosing the steps, 6 runs (96 to 161 atoms): 151 to 2,700 s each on 16 vCPUs (AMD EPYC, Intel Xeon).", "r²SCAN+rVV10 single point, with a search for lower electronic states, 12 runs (96 to 187 atoms): 1,825 to 8,218 s each on 16 vCPUs (AMD EPYC, Intel Xeon).", "anneals by molecular dynamics, and relaxations with a learned potential, and not DFT, 7 runs (109 to 187 atoms): 139 to 152 s each on one shared H100.", "r²SCAN+rVV10 start of a relaxation, with the learned potential PET-MAD choosing the steps, 35 runs (109 to 187 atoms): 164 to 1,744 s each on 16 vCPUs (AMD EPYC, Intel Xeon).", "r²SCAN+rVV10 relaxation of a molecule in the DFT code, with the learned potential PET-MAD choosing the steps, 2 runs (2 to 14 atoms): 13 to 44 s each on 8 vCPUs (AMD EPYC).", "r²SCAN+rVV10 single point of a molecule in the DFT code, with a search for lower electronic states, 2 runs (2 to 14 atoms): 14 to 64 s each on 8 vCPUs (AMD EPYC).", "search for a layer's weakest molecule with the learned potential PET-MAD and D3(BJ) (148 atoms): 33 s on 16 vCPUs (Intel Xeon).", "rev-vdW-DF2 single point, with a search for lower electronic states, 6 runs (96 to 161 atoms): 413 to 1,057 s each on 16 vCPUs (AMD EPYC, Intel Xeon).", "optB88-vdW single point, with a search for lower electronic states, 6 runs (96 to 161 atoms): 369 to 1,008 s each on 16 vCPUs (AMD EPYC, Intel Xeon).", "RPBE single point, with a search for lower electronic states, 6 runs (96 to 161 atoms): 562 to 1,737 s each on 16 vCPUs (AMD EPYC, Intel Xeon).", "rev-vdW-DF2 single point of a molecule in the DFT code, with a search for lower electronic states, 2 runs (2 to 14 atoms): 14 to 30 s each on 8 vCPUs (AMD EPYC).", "optB88-vdW single point of a molecule in the DFT code, with a search for lower electronic states, 2 runs (2 to 14 atoms): 14 to 28 s each on 8 vCPUs (AMD EPYC).", "RPBE single point of a molecule in the DFT code, with a search for lower electronic states, 2 runs (2 to 14 atoms): 7 to 15 s each on 8 vCPUs (AMD EPYC).", "r²SCAN+rVV10 single point, with a search for lower electronic states, 3 runs (96 to 148 atoms): 2,567 to 3,964 s each on 32 vCPUs (Intel Xeon)."]}